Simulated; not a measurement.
{"series": "Dopants on 3.12% of the Sb sites of AlSb (5.4×10²⁰ cm⁻³)", "what_changes": "the dopant", "about": "These values are gathered from the members' own records, and the series may have further members that aren't given here. A pair of members is compared in the methods that have both. The methods disagree on it if two put it in opposite orders, each by more than any stated margin, and it's otherwise too close to tell if one is within that margin. Signs are counted likewise. A percentage is null where the mean size is within the margin. Agreement between methods doesn't show that they're right.", "quantities": [{"quantity": "free electrons for each dopant, with holes negative", "methods_and_checks": ["Plane-wave PAW calculations in VASP 6.6.1 (our patched build) of ordered supercells with the undoped lattice, on r²SCAN's structures (with rVV10 in a layered host), with no spin–orbit coupling. Our own script unfolds their bands onto the host's."], "members": [{"member": "C", "note": "In LAK a band edge isn't well defined.", "HSE06": -1.0, "r²SCAN": -1.0, "TASK": -1.0, "LAK": -1.0}, {"member": "O", "note": "It lowers its site's symmetry to the point group 3m. In HSE06, r²SCAN, TASK and LAK it has a moment. In HSE06, r²SCAN, TASK and LAK other states lie between the host's edges, so the cell's own gap is narrower.", "HSE06": 0.0, "r²SCAN": 0.0, "TASK": 0.0, "LAK": 0.0}, {"member": "Si", "HSE06": -1.0, "r²SCAN": -1.0, "TASK": -1.0, "LAK": -1.0}, {"member": "S", "note": "In HSE06, r²SCAN, TASK and LAK its carriers are neither clearly free nor clearly bound. In HSE06, r²SCAN, TASK and LAK a band edge isn't well defined."}, {"member": "Ge", "HSE06": -1.0, "r²SCAN": -1.0, "TASK": -1.0, "LAK": -1.0}, {"member": "Se", "note": "In HSE06, r²SCAN, TASK and LAK its carriers are neither clearly free nor clearly bound. In HSE06, r²SCAN, TASK and LAK a band edge isn't well defined."}, {"member": "Te", "HSE06": 1.0, "r²SCAN": 1.0, "TASK": 1.0, "LAK": 1.0}], "agreement": {"margin": 0.15, "all methods": {"on_each_member's_sign": {"agree": 4, "disagree": 0, "too_close_to_tell": 1}, "on_each_pair's_order": {"agree": 7, "disagree": 0, "too_close_to_tell": 3}}, "r²SCAN against HSE06": {"on_each_member's_sign": {"agree": 4, "disagree": 0, "too_close_to_tell": 1}, "on_each_pair's_order": {"agree": 7, "disagree": 0, "too_close_to_tell": 3}, "mean_difference": 0.0, "mean_absolute_difference_as_percent_of_the_mean_size": 0.0, "mean_absolute_difference_in_changes_between_members_as_percent_of_their_mean_size": 0.0}, "TASK against HSE06": {"on_each_member's_sign": {"agree": 4, "disagree": 0, "too_close_to_tell": 1}, "on_each_pair's_order": {"agree": 7, "disagree": 0, "too_close_to_tell": 3}, "mean_difference": 0.0, "mean_absolute_difference_as_percent_of_the_mean_size": 0.0, "mean_absolute_difference_in_changes_between_members_as_percent_of_their_mean_size": 0.0}, "LAK against HSE06": {"on_each_member's_sign": {"agree": 4, "disagree": 0, "too_close_to_tell": 1}, "on_each_pair's_order": {"agree": 7, "disagree": 0, "too_close_to_tell": 3}, "mean_difference": 0.0, "mean_absolute_difference_as_percent_of_the_mean_size": 0.0, "mean_absolute_difference_in_changes_between_members_as_percent_of_their_mean_size": 0.0}}}, {"quantity": "the change in the gap between the host's band edges, at the undoped lattice, in eV", "methods_and_checks": ["Plane-wave PAW calculations in VASP 6.6.1 (our patched build) of ordered supercells with the undoped lattice, on r²SCAN's structures (with rVV10 in a layered host), with no spin–orbit coupling. Our own script unfolds their bands onto the host's. None of these functionals has the carriers' dynamical screening, which narrows a real doped crystal's gap, and only the hybrid has part of their exchange. The gap's narrowing by carriers missed our check: for Si in β-Ga₂O₃ and Zn in GaAs, HSE06 gave only about 12% of that inferred from measurements, and the meta-GGAs about 5%. For 11 isovalent dopants in tetrahedral hosts and In₂O₃, HSE06's change of gap, with the lattice free, always had the measured sign, and a median error of 0.02 eV, or 18% (15 to 34% in the meta-GGAs). It missed our check on the differences between one host's dopants. The array's shape matters. For 147 dopants in two shapes of cell, scaled to one concentration, r²SCAN's change of gap differed by a median of 0.012 eV (28% of it), and for one in ten by over 0.04 eV, or more than its own size. The edges are the host's own, at Γ and at 0.88 of the way from Γ to X, and each is the mean of any states that the dopant splits, at one k-point of the cell. Its own states, a split-off one or another valley may lie further into the gap."], "members": [{"member": "C", "note": "In LAK a band edge isn't well defined.", "HSE06": -0.077, "r²SCAN": -0.054, "TASK": -0.053}, {"member": "O", "note": "It lowers its site's symmetry to the point group 3m. In HSE06, r²SCAN, TASK and LAK it has a moment. In HSE06, r²SCAN, TASK and LAK other states lie between the host's edges, so the cell's own gap is narrower.", "HSE06": 0.06, "r²SCAN": 0.042, "TASK": 0.043, "LAK": 0.065}, {"member": "Si", "HSE06": -0.044, "r²SCAN": -0.026, "TASK": -0.038, "LAK": -0.024}, {"member": "S", "note": "In HSE06, r²SCAN, TASK and LAK its carriers are neither clearly free nor clearly bound. In HSE06, r²SCAN, TASK and LAK a band edge isn't well defined."}, {"member": "Ge", "HSE06": -0.048, "r²SCAN": -0.029, "TASK": -0.037, "LAK": -0.03}, {"member": "Se", "note": "In HSE06, r²SCAN, TASK and LAK its carriers are neither clearly free nor clearly bound. In HSE06, r²SCAN, TASK and LAK a band edge isn't well defined."}, {"member": "Te", "HSE06": -0.008, "r²SCAN": 0.002, "TASK": -0.025, "LAK": 0.004}], "agreement": {"margin": 0.01, "all methods": {"on_each_member's_sign": {"agree": 4, "disagree": 0, "too_close_to_tell": 1}, "on_each_pair's_order": {"agree": 9, "disagree": 0, "too_close_to_tell": 1}}, "r²SCAN against HSE06": {"on_each_member's_sign": {"agree": 4, "disagree": 0, "too_close_to_tell": 1}, "on_each_pair's_order": {"agree": 9, "disagree": 0, "too_close_to_tell": 1}, "mean_difference": 0.0104, "mean_absolute_difference_as_percent_of_the_mean_size": 37.1, "mean_absolute_difference_in_changes_between_members_as_percent_of_their_mean_size": 29.0}, "TASK against HSE06": {"on_each_member's_sign": {"agree": 4, "disagree": 0, "too_close_to_tell": 1}, "on_each_pair's_order": {"agree": 9, "disagree": 0, "too_close_to_tell": 1}, "mean_difference": 0.0014, "mean_absolute_difference_as_percent_of_the_mean_size": 31.6, "mean_absolute_difference_in_changes_between_members_as_percent_of_their_mean_size": 35.0}, "LAK against HSE06": {"on_each_member's_sign": {"agree": 3, "disagree": 0, "too_close_to_tell": 1}, "on_each_pair's_order": {"agree": 5, "disagree": 0, "too_close_to_tell": 1}, "mean_difference": 0.0138, "mean_absolute_difference_as_percent_of_the_mean_size": 34.4, "mean_absolute_difference_in_changes_between_members_as_percent_of_their_mean_size": 14.2}}}, {"quantity": "the change in the gap once the lattice is free, in eV", "methods_and_checks": ["Plane-wave PAW calculations in VASP 6.6.1 (our patched build) of ordered supercells with the undoped lattice, on r²SCAN's structures (with rVV10 in a layered host), with no spin–orbit coupling. Our own script unfolds their bands onto the host's. None of these functionals has the carriers' dynamical screening, which narrows a real doped crystal's gap, and only the hybrid has part of their exchange. The gap's narrowing by carriers missed our check: for Si in β-Ga₂O₃ and Zn in GaAs, HSE06 gave only about 12% of that inferred from measurements, and the meta-GGAs about 5%. For 11 isovalent dopants in tetrahedral hosts and In₂O₃, HSE06's change of gap, with the lattice free, always had the measured sign, and a median error of 0.02 eV, or 18% (15 to 34% in the meta-GGAs). It missed our check on the differences between one host's dopants. The array's shape matters. For 147 dopants in two shapes of cell, scaled to one concentration, r²SCAN's change of gap differed by a median of 0.012 eV (28% of it), and for one in ten by over 0.04 eV, or more than its own size. The edges are the host's own, at Γ and at 0.88 of the way from Γ to X, and each is the mean of any states that the dopant splits, at one k-point of the cell. Its own states, a split-off one or another valley may lie further into the gap. To that is added the undoped host's change of gap, in r²SCAN, under the strain that would free the doped cell."], "members": [{"member": "C", "note": "In LAK a band edge isn't well defined.", "HSE06": -0.114, "r²SCAN": -0.091, "TASK": -0.09}, {"member": "O", "note": "It lowers its site's symmetry to the point group 3m. In HSE06, r²SCAN, TASK and LAK it has a moment. In HSE06, r²SCAN, TASK and LAK other states lie between the host's edges, so the cell's own gap is narrower.", "HSE06": 0.033, "r²SCAN": 0.016, "TASK": 0.016, "LAK": 0.038}, {"member": "Si", "HSE06": -0.054, "r²SCAN": -0.037, "TASK": -0.048, "LAK": -0.034}, {"member": "S", "note": "In HSE06, r²SCAN, TASK and LAK its carriers are neither clearly free nor clearly bound. In HSE06, r²SCAN, TASK and LAK a band edge isn't well defined."}, {"member": "Ge", "HSE06": -0.057, "r²SCAN": -0.038, "TASK": -0.046, "LAK": -0.039}, {"member": "Se", "note": "In HSE06, r²SCAN, TASK and LAK its carriers are neither clearly free nor clearly bound. In HSE06, r²SCAN, TASK and LAK a band edge isn't well defined."}, {"member": "Te", "HSE06": -0.008, "r²SCAN": 0.002, "TASK": -0.026, "LAK": 0.004}], "agreement": {"margin": 0.01, "all methods": {"on_each_member's_sign": {"agree": 4, "disagree": 0, "too_close_to_tell": 1}, "on_each_pair's_order": {"agree": 9, "disagree": 0, "too_close_to_tell": 1}}, "r²SCAN against HSE06": {"on_each_member's_sign": {"agree": 4, "disagree": 0, "too_close_to_tell": 1}, "on_each_pair's_order": {"agree": 9, "disagree": 0, "too_close_to_tell": 1}, "mean_difference": 0.0104, "mean_absolute_difference_as_percent_of_the_mean_size": 32.3, "mean_absolute_difference_in_changes_between_members_as_percent_of_their_mean_size": 25.9}, "TASK against HSE06": {"on_each_member's_sign": {"agree": 4, "disagree": 0, "too_close_to_tell": 1}, "on_each_pair's_order": {"agree": 9, "disagree": 0, "too_close_to_tell": 1}, "mean_difference": 0.0012, "mean_absolute_difference_as_percent_of_the_mean_size": 28.6, "mean_absolute_difference_in_changes_between_members_as_percent_of_their_mean_size": 32.7}, "LAK against HSE06": {"on_each_member's_sign": {"agree": 3, "disagree": 0, "too_close_to_tell": 1}, "on_each_pair's_order": {"agree": 5, "disagree": 0, "too_close_to_tell": 1}, "mean_difference": 0.0137, "mean_absolute_difference_as_percent_of_the_mean_size": 36.2, "mean_absolute_difference_in_changes_between_members_as_percent_of_their_mean_size": 16.1}}}, {"quantity": "the Fermi level's depth into the valence band, in eV", "methods_and_checks": ["Plane-wave PAW calculations in VASP 6.6.1 (our patched build) of ordered supercells with the undoped lattice, on r²SCAN's structures (with rVV10 in a layered host), with no spin–orbit coupling. Our own script unfolds their bands onto the host's. The rise of the absorption edge, or of the Fermi level over the valence edge, missed our check: for 10 donors in oxides and GaN, HSE06's was always above the measured one, by a median of 0.24 eV, or 82%, and the meta-GGAs' by 0.23 to 0.29 eV. It had the right order in 39 of the 41 pairs of one lab's samples that differ by over 0.05 eV. Between two shapes of cell, for 120 donors and acceptors in r²SCAN, the dopant's effect on the Fermi level differed by a median of 0.006 eV (2% of its depth), and for one in ten by over 0.04 eV (9%). Its effect on the mass differed by under 4% of the mass for nine in ten."], "members": [{"member": "C", "note": "In LAK a band edge isn't well defined.", "HSE06": 0.148, "r²SCAN": 0.144, "TASK": 0.148, "LAK": 0.149}, {"member": "Si", "HSE06": 0.177, "r²SCAN": 0.171, "TASK": 0.177, "LAK": 0.177}, {"member": "Ge", "HSE06": 0.176, "r²SCAN": 0.17, "TASK": 0.176, "LAK": 0.176}], "agreement": {"margin": 0.03, "all methods": {"on_each_member's_sign": {"agree": 3, "disagree": 0}, "on_each_pair's_order": {"agree": 0, "disagree": 0, "too_close_to_tell": 3}}, "r²SCAN against HSE06": {"on_each_member's_sign": {"agree": 3, "disagree": 0}, "on_each_pair's_order": {"agree": 0, "disagree": 0, "too_close_to_tell": 3}, "mean_difference": -0.00533, "mean_absolute_difference_as_percent_of_the_mean_size": 3.2, "mean_absolute_difference_in_changes_between_members_as_percent_of_their_mean_size": null}, "TASK against HSE06": {"on_each_member's_sign": {"agree": 3, "disagree": 0}, "on_each_pair's_order": {"agree": 0, "disagree": 0, "too_close_to_tell": 3}, "mean_difference": 0.0, "mean_absolute_difference_as_percent_of_the_mean_size": 0.0, "mean_absolute_difference_in_changes_between_members_as_percent_of_their_mean_size": null}, "LAK against HSE06": {"on_each_member's_sign": {"agree": 3, "disagree": 0}, "on_each_pair's_order": {"agree": 0, "disagree": 0, "too_close_to_tell": 3}, "mean_difference": 0.000333, "mean_absolute_difference_as_percent_of_the_mean_size": 0.2, "mean_absolute_difference_in_changes_between_members_as_percent_of_their_mean_size": null}}}, {"quantity": "the holes' optical mass, in free electron masses", "methods_and_checks": ["Plane-wave PAW calculations in VASP 6.6.1 (our patched build) of ordered supercells with the undoped lattice, on r²SCAN's structures (with rVV10 in a layered host), with no spin–orbit coupling. Our own script unfolds their bands onto the host's. The masses missed our check against measured plasma energies: for 10 pairs of host and dopant, HSE06's median error was 32%, and the meta-GGAs' 19 to 34%. In HSE06, Mo in In₂O₃ got no mass, and counts as a miss. P in Ge was within 1%, Sn in In₂O₃ about 10% too light, C in GaAs 45% too heavy, and Nb in SrTiO₃ 65% too light. Two labs' masses for Al in ZnO themselves differ by a factor of 1.8. Between two shapes of cell, for 120 donors and acceptors in r²SCAN, the dopant's effect on the Fermi level differed by a median of 0.006 eV (2% of its depth), and for one in ten by over 0.04 eV (9%). Its effect on the mass differed by under 4% of the mass for nine in ten."], "members": [{"member": "C", "note": "In LAK a band edge isn't well defined.", "HSE06": 0.411, "r²SCAN": 0.418, "TASK": 0.41, "LAK": 0.422}, {"member": "Si", "HSE06": 0.405, "r²SCAN": 0.412, "TASK": 0.404, "LAK": 0.416}, {"member": "Ge", "HSE06": 0.404, "r²SCAN": 0.411, "TASK": 0.404, "LAK": 0.415}], "agreement": {"margin": 0.03, "all methods": {"on_each_member's_sign": {"agree": 3, "disagree": 0}, "on_each_pair's_order": {"agree": 0, "disagree": 0, "too_close_to_tell": 3}}, "r²SCAN against HSE06": {"on_each_member's_sign": {"agree": 3, "disagree": 0}, "on_each_pair's_order": {"agree": 0, "disagree": 0, "too_close_to_tell": 3}, "mean_difference": 0.007, "mean_absolute_difference_as_percent_of_the_mean_size": 1.7, "mean_absolute_difference_in_changes_between_members_as_percent_of_their_mean_size": null}, "TASK against HSE06": {"on_each_member's_sign": {"agree": 3, "disagree": 0}, "on_each_pair's_order": {"agree": 0, "disagree": 0, "too_close_to_tell": 3}, "mean_difference": -0.000667, "mean_absolute_difference_as_percent_of_the_mean_size": 0.2, "mean_absolute_difference_in_changes_between_members_as_percent_of_their_mean_size": null}, "LAK against HSE06": {"on_each_member's_sign": {"agree": 3, "disagree": 0}, "on_each_pair's_order": {"agree": 0, "disagree": 0, "too_close_to_tell": 3}, "mean_difference": 0.011, "mean_absolute_difference_as_percent_of_the_mean_size": 2.7, "mean_absolute_difference_in_changes_between_members_as_percent_of_their_mean_size": null}}}, {"quantity": "the holes' optical mass over that of the undoped host's rigid bands with as many, less one, in %", "methods_and_checks": ["Plane-wave PAW calculations in VASP 6.6.1 (our patched build) of ordered supercells with the undoped lattice, on r²SCAN's structures (with rVV10 in a layered host), with no spin–orbit coupling. Our own script unfolds their bands onto the host's. Between two shapes of cell, for 120 donors and acceptors in r²SCAN, the dopant's effect on the Fermi level differed by a median of 0.006 eV (2% of its depth), and for one in ten by over 0.04 eV (9%). Its effect on the mass differed by under 4% of the mass for nine in ten."], "members": [{"member": "C", "note": "In LAK a band edge isn't well defined.", "HSE06": 1.0, "r²SCAN": 2.0, "TASK": 2.0, "LAK": 2.0}, {"member": "Si", "HSE06": 0.0, "r²SCAN": 1.0, "TASK": 1.0, "LAK": 1.0}, {"member": "Ge", "HSE06": 0.0, "r²SCAN": 1.0, "TASK": 1.0, "LAK": 1.0}], "agreement": {"margin": 8.0, "all methods": {"on_each_member's_sign": {"agree": 0, "disagree": 0, "too_close_to_tell": 3}, "on_each_pair's_order": {"agree": 0, "disagree": 0, "too_close_to_tell": 3}}, "r²SCAN against HSE06": {"on_each_member's_sign": {"agree": 0, "disagree": 0, "too_close_to_tell": 3}, "on_each_pair's_order": {"agree": 0, "disagree": 0, "too_close_to_tell": 3}, "mean_difference": 1.0, "mean_absolute_difference_as_percent_of_the_mean_size": null, "mean_absolute_difference_in_changes_between_members_as_percent_of_their_mean_size": null}, "TASK against HSE06": {"on_each_member's_sign": {"agree": 0, "disagree": 0, "too_close_to_tell": 3}, "on_each_pair's_order": {"agree": 0, "disagree": 0, "too_close_to_tell": 3}, "mean_difference": 1.0, "mean_absolute_difference_as_percent_of_the_mean_size": null, "mean_absolute_difference_in_changes_between_members_as_percent_of_their_mean_size": null}, "LAK against HSE06": {"on_each_member's_sign": {"agree": 0, "disagree": 0, "too_close_to_tell": 3}, "on_each_pair's_order": {"agree": 0, "disagree": 0, "too_close_to_tell": 3}, "mean_difference": 1.0, "mean_absolute_difference_as_percent_of_the_mean_size": null, "mean_absolute_difference_in_changes_between_members_as_percent_of_their_mean_size": null}}}, {"quantity": "the lattice's mean linear strain over the dopants' density, in Å³", "methods_and_checks": [{"for": ["C", "O", "Si", "Ge", "Se"], "about": "r²SCAN in VASP 6.6.1 (our patched build): the stress of an ordered supercell, relaxed at the undoped lattice, over the host's stiffness. Against measured lattices, for 17 dopants in Si, Ge, diamond, GaAs, GaSb and two oxides, the median error in the strain over the dopants' density was 0.25 Å³, or 9%, with every sign right, which passed our check. In those oxides, Nb's in SrTiO₃ was 1% too large, and Sn's in In₂O₃ 37% too small. It has no layered host."}, {"for": ["S", "Te"], "about": "r²SCAN in VASP 6.6.1 (our patched build): the stress of an ordered supercell, relaxed at the undoped lattice, over the host's stiffness. Against measured lattices, for 17 dopants in Si, Ge, diamond, GaAs, GaSb and two oxides, the median error in the strain over the dopants' density was 0.25 Å³, or 9%, with every sign right, which passed our check. In those oxides, Nb's in SrTiO₃ was 1% too large, and Sn's in In₂O₃ 37% too small. It has no layered host. "}], "members": [{"member": "C", "note": "In LAK a band edge isn't well defined.", "r²SCAN": -16.6}, {"member": "O", "note": "It lowers its site's symmetry to the point group 3m. In HSE06, r²SCAN, TASK and LAK it has a moment. In HSE06, r²SCAN, TASK and LAK other states lie between the host's edges, so the cell's own gap is narrower.", "r²SCAN": -12.17}, {"member": "Si", "r²SCAN": -4.68}, {"member": "S", "note": "In HSE06, r²SCAN, TASK and LAK its carriers are neither clearly free nor clearly bound. In HSE06, r²SCAN, TASK and LAK a band edge isn't well defined.", "r²SCAN": -5.58}, {"member": "Ge", "r²SCAN": -4.11}, {"member": "Se", "note": "In HSE06, r²SCAN, TASK and LAK its carriers are neither clearly free nor clearly bound. In HSE06, r²SCAN, TASK and LAK a band edge isn't well defined.", "r²SCAN": -3.32}, {"member": "Te", "r²SCAN": -0.18}]}, {"quantity": "the scattering potential for holes, in eV Å³", "methods_and_checks": ["Plane-wave PAW calculations in VASP 6.6.1 (our patched build) of ordered supercells with the undoped lattice, on r²SCAN's structures (with rVV10 in a layered host), with no spin–orbit coupling. Our own script unfolds their bands onto the host's. The array folds host states near the valence edge onto each other, and the dopant's self-consistent potential mixes them. The scattering potential is the root-mean-square matrix element between those that first become nearly level, about 0.21 eV from the edge and 0.51 Å⁻¹ apart, times the cell's volume. Where a second band is nearly level at the same wavevector, the mean includes the element with it too, which may be zero by symmetry. In the Born approximation the rate of scattering between them goes as its square. It isn't a mobility, and says nothing of scattering between other states. It's left out where the dopant mixes them strongly with further levels. It hasn't been checked against measurements."], "members": [{"member": "C", "note": "In LAK a band edge isn't well defined.", "HSE06": 110.0, "r²SCAN": 100.0, "TASK": 110.0, "LAK": 110.0}, {"member": "Si", "HSE06": 30.0, "r²SCAN": 30.0, "TASK": 34.0, "LAK": 29.0}, {"member": "Ge", "HSE06": 39.0, "r²SCAN": 38.0, "TASK": 44.0, "LAK": 39.0}], "agreement": {"margin": 10.0, "all methods": {"on_each_member's_sign": {"agree": 3, "disagree": 0}, "on_each_pair's_order": {"agree": 2, "disagree": 0, "too_close_to_tell": 1}}, "r²SCAN against HSE06": {"on_each_member's_sign": {"agree": 3, "disagree": 0}, "on_each_pair's_order": {"agree": 2, "disagree": 0, "too_close_to_tell": 1}, "mean_difference": -3.67, "mean_absolute_difference_as_percent_of_the_mean_size": 6.1, "mean_absolute_difference_in_changes_between_members_as_percent_of_their_mean_size": 12.5}, "TASK against HSE06": {"on_each_member's_sign": {"agree": 3, "disagree": 0}, "on_each_pair's_order": {"agree": 2, "disagree": 0, "too_close_to_tell": 1}, "mean_difference": 3.0, "mean_absolute_difference_as_percent_of_the_mean_size": 5.0, "mean_absolute_difference_in_changes_between_members_as_percent_of_their_mean_size": 6.2}, "LAK against HSE06": {"on_each_member's_sign": {"agree": 3, "disagree": 0}, "on_each_pair's_order": {"agree": 2, "disagree": 0, "too_close_to_tell": 1}, "mean_difference": -0.333, "mean_absolute_difference_as_percent_of_the_mean_size": 0.6, "mean_absolute_difference_in_changes_between_members_as_percent_of_their_mean_size": 1.2}}}, {"quantity": "the scattering potential for electrons, in eV Å³", "methods_and_checks": ["Plane-wave PAW calculations in VASP 6.6.1 (our patched build) of ordered supercells with the undoped lattice, on r²SCAN's structures (with rVV10 in a layered host), with no spin–orbit coupling. Our own script unfolds their bands onto the host's. The array folds host states near the conduction edge onto each other, and the dopant's self-consistent potential mixes them. The scattering potential is the root-mean-square matrix element between those that first become nearly level, about 0.02 eV from the edge and 1.02 Å⁻¹ apart, times the cell's volume. Where a second band is nearly level at the same wavevector, the mean includes the element with it too, which may be zero by symmetry. In the Born approximation the rate of scattering between them goes as its square. It isn't a mobility, and says nothing of scattering between other states. It's left out where the dopant mixes them strongly with further levels. It hasn't been checked against measurements."], "members": [{"member": "O", "note": "It lowers its site's symmetry to the point group 3m. In HSE06, r²SCAN, TASK and LAK it has a moment. In HSE06, r²SCAN, TASK and LAK other states lie between the host's edges, so the cell's own gap is narrower.", "HSE06": 86.0, "r²SCAN": 89.0, "TASK": 110.0, "LAK": 89.0}, {"member": "Te", "TASK": 77.0}]}]}